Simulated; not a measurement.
{"formula": "UNi4In", "space_group": "F-43m", "property": "electric field gradients and quadrupole couplings", "method": {"name": "r²SCAN", "program": "our DFT code", "known_error": "In our tests on 74 crystals, none a known magnet or with a U, 83 quadrupole couplings lay typically 10% from the measured ones, but small ones can be far off, and in four salts with nearly degenerate d orbitals Fe's Mössbauer splittings were mostly 1.6 to 3 times too large."}, "notes": ["The gradients are for atoms at rest. Vzz is the tensor's principal value of largest size. A coupling is the size of eQVzz/h, for the isotope's tabulated quadrupole moment Q (Stone, IAEA, INDC(NDS)-0833, 2021).", "Spin–orbit coupling is left out, which can move the gradients at and beside U and In. In our tests it moved some heavy elements' by next to nothing, and Bi's in Bi₂Se₃ by over half.", "The gradient at Ni is less sure than the known error says. In our repeats of gradients over 0.3 × 10²¹ V/m² that passed our other checks, our DFT code's and VASP's sizes differed by over a quarter at 17 of 48 sites of Ni and 12 of 44 of Ir, against 4% of all others.", "The gradients are those of the magnetic state, whose order, uneven filling of the orbitals or slight distortion can give a site a gradient or an asymmetry that the structure's symmetry forbids. Where it makes a site's atoms differ, the largest is given. An NQR line leaves out the hyperfine field of that order, which would split it.", "The remaining notes are on the crystal's structure and ground state.", "A partly filled 5f shell has several states in r²SCAN, and a calculation can end in one that is up to 0.1 eV per atom above the lowest, with another gap and another ranking of the magnetic orders. In our tests, r²SCAN's volumes for metals with moments on uranium ran from 4% too small to 7% too large.", "DFT can miss strong correlation in the 5f bands of uranium, so the real states at the Fermi level may be quite different.", "r²SCAN can give a metal moments that are too large, or that the real one lacks, and can choose the wrong order."], "caution": "Some of these results are doubtful; see the notes after them.", "values": {"sites": {"U": {"Vzz_1e21_V_per_m2": null}, "Ni": {"Vzz_1e21_V_per_m2": -4.78, "asymmetry": 0.13, "Vzz_axis": "along ⟨111⟩", "isotope": "61Ni", "quadrupole_coupling_size_MHz": 18.7, "highest_NQR_line_MHz": 9.38}, "In": {"Vzz_1e21_V_per_m2": 0.23, "asymmetry": 0.0, "isotope": "115In", "quadrupole_coupling_size_MHz": 4.38, "highest_NQR_line_MHz": 0.73}}}, "structure": {"cell": {"a": 7.005}, "sites": [["U", "4a", 0, 0, 0], ["Ni", "16e", 0.6238, 0.6238, 0.6238], ["In", "4c", 0.25, 0.25, 0.25]], "relaxed_in": "r²SCAN", "starting_structure": "a calculated one from the Materials Project"}, "ground_state": {"method": "r²SCAN", "program": "our DFT code", "energy_above_hull_meV_per_atom": 1, "magnetic_order": "antiferromagnetic", "kind_of_order_is_decided_in_this_method": false}, "notes_on_the_results": {"notes": ["In 10²¹ V/m², Vzz comes out as −9.75 (asymmetry 0.00) at U. That isn't given as a value, since the f shell may be partly filled, and this calculation can't be relied on for which of its orbitals are filled.", "Among the atoms of Ni, Vzz lies along 4 different directions.", "By Löwdin's projections, Ni's d orbitals hold 8.82 electrons, and dxy + dx²−y² − (dxz + dyz)/2 − dz² is +0.03, with z along the axis of Vzz. These counts move charge from anions to cations, so they compare only between sites with like neighbours, and to about 0.03 electron. A positive imbalance makes Vzz more positive, but uneven p orbitals, which aren't counted, often outweigh it.", "At In, a coarser mesh of k-points may change the gradient by up to a quarter, or by 0.04 × 10²¹ V/m² where it is small.", "The remaining notes are on the crystal's structure and ground state.", "The ground state's moments on uranium are the spins alone, without the orbital moments that spin–orbit coupling brings. The real moments on uranium, and their order, may be quite different, and in many such metals they vanish.", "The magnetic order is undecided, since the lowest states are too close to rank with confidence.", "In its magnetic order, a distortion strains the crystal by up to 0.4%, which is averaged out in the structure that is given."]}, "run_times": {"this_property": ["Our DFT code, r²SCAN single point with electric field gradients, 2 runs (12 atoms, spin-polarised): 38 s (490 k-points) and 69 s (1,134 k-points) on 16 vCPUs (AMD EPYC).", "Our DFT code, r²SCAN single point (12 atoms, 512 k-points, spin-polarised): 45 s on 16 vCPUs (AMD EPYC).", "Together these used 41 vCPU-minutes."]}}